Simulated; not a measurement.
{"formula": "CsNa2NpF6", "space_group": "R3", "property": "effective masses", "method": {"name": "r²SCAN without spin–orbit coupling or phonons, as the bare bands' conductivity masses, averaged over each edge's carriers at 300 K", "program": "The DFT code and BoltzTraP2 26.3.1"}, "notes": ["A carrier's mass is the harmonic mean over directions.", "The distance to the next band is the least at one k-point, among the states within 0.1 eV of the edge.", "A density-of-states mass is that of one band with both spins which would hold as many carriers.", "The moments are held in their order, which a real crystal may have lost at 300 K. Another order, even of nearly the same energy, can halve or double a heavy mass.", "Values are capped at 50 mₑ. A heavier mass is only rough, and the interpolation's noise can make it far too light.", "In reality an actinide's 5f bands are much changed by spin–orbit coupling and by correlation, which are left out, so the figures for any edge that is made of them are only a rough guide.", "Coordinates of k are in the reciprocal axes of the conventional cell.", "The remaining notes are on the crystal's structure and ground state.", "A partly filled 5f shell has several states in r²SCAN, and a calculation can end in one that is up to 0.1 eV per atom above the lowest, with another gap and another ranking of the magnetic orders.", "The ground state's moments on neptunium are the spins alone, without the orbital moments that spin–orbit coupling brings. The real moments on neptunium, and their order, may be quite different, or they may vanish.", "r²SCAN puts the filled 5f levels of neptunium too high and the empty ones too low, so the real gap may be much wider than r²SCAN's, as it was by 1.5 to 2 eV in our tests of three dioxides.", "With spin–orbit coupling a gap in r²SCAN is usually too narrow, so it needn't be nearer the real one than the gap without.", "r²SCAN can choose the wrong magnetic order, or give one to a crystal that really has none."], "caution": "Some of these results are doubtful; see the notes after them.", "structure": {"cell": {"a": 6.119, "c": 15.954}, "sites": [["Cs", "3a", 0, 0, 0], ["Na", "3a", 0, 0, 0.2347], ["Na", "3a", 0, 0, 0.7429], ["Np", "3a", 0, 0, 0.5304], ["F", "9b", 0.0009, 0.6426, 0.484], ["F", "9b", 0.1553, 0.3671, 0.3034]], "relaxed_in": "r²SCAN", "starting_structure": "a calculated one from the Alexandria database"}, "values": {"electron_mass_mₑ": "over 50", "electron_masses_by_direction_mₑ": {"in the ab plane": "over 50", "along c": "over 50"}, "electron_density_of_states_mass_mₑ": 17, "effective_density_of_conduction_states_at_300_K_per_cm3": 1.8e+21, "conduction_bottom_at": "Γ", "distance_to_the_next_conduction_band_of_its_spin_eV": 0.16, "distance_to_the_conduction_bottom_of_the_other_spin_eV": 0.18, "hole_mass_mₑ": "over 50", "hole_masses_by_direction_mₑ": {"in the ab plane": "over 50", "along c": "over 50"}, "hole_density_of_states_mass_mₑ": 14, "effective_density_of_valence_states_at_300_K_per_cm3": 1.3e+21, "valence_top_at": "zone-boundary point k = (0, 0, 1.5)", "distance_to_the_next_valence_band_of_its_spin_eV": 0.12, "distance_to_the_valence_top_of_the_other_spin_eV": "over 3"}, "ground_state": {"method": "r²SCAN", "program": "dft", "energy_above_hull_meV_per_atom": 62, "magnetic_order": "ferromagnetic", "kind_of_order_is_decided_in_this_method": false}, "notes_on_the_results": {"notes": ["Electrons, whose edge lies at Γ: 510 mₑ in the ab plane and 410 along c, with a harmonic mean of 470. Their density-of-states mass, that of one band with both spins which would hold as many carriers as all their valleys do, is 17.4 mₑ. At the edge's own wavevector, the next band of its spin lies 0.23 eV higher. Among the states within 0.1 eV of the edge, that vertical distance falls to about 0.16 eV. The other spin's edge lies about 0.18 eV higher.", "Holes, whose edge lies at the zone-boundary point k = (0, 0, 1.5): 99 mₑ in the ab plane and 53 along c, with a harmonic mean of 77. Their density-of-states mass, that of one band with both spins which would hold as many carriers as all their valleys do, is 14.0 mₑ. At the edge's own wavevector, the next band of its spin lies 0.20 eV lower. Among the states within 0.1 eV of the edge, that vertical distance falls to about 0.12 eV. The other spin's edge lies about 4.85 eV lower.", "HSE06 puts the conduction bottom in the other spin, so the electrons' masses may differ from these.", "The gap of these bands, 1.85 eV, is well under HSE06's, 3.28, so their edges may be other states than the real ones, or have other shapes.", "The remaining notes are on the crystal's structure and ground state.", "The magnetic order is undecided, since the lowest states are too close to rank with confidence."], "on_the_method": {"known_error": "We have no test on magnets or on bands as narrow as its electrons' and holes', whose masses depend strongly on the functional, and whose real carriers often hop as small polarons."}}, "run_times": {"this_property": ["r²SCAN single point with band energies, 5 runs (10 atoms, 8×8×8 k-mesh, spin-polarised): from 49 s (bands at 19 k-points) to 75 s (bands at 320 k-points) on 16 vCPUs (Intel Xeon), summing to 5.1 min.", "BoltzTraP2, band interpolation and Boltzmann transport (10 atoms, 9 bands, 107 irreducible k-points): 6 s on 4 vCPUs (AMD EPYC).", "Together these used 82 vCPU-minutes."]}}